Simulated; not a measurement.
{"formula": "V3CrAl2", "space_group": "Cmmm", "property": "relaxed structure and formation energy", "method": {"name": "r²SCAN", "program": "dft", "known_error": "On magnetic metals in our tests, it missed measured formation enthalpies by 0.08 eV per atom and volumes by 2% on average. Its competing phases and elements may have used any of our builds. Put on one zero, their energies agreed within 0.13 meV per atom in nine of ten, but about one magnetic run in fifty ended in another state."}, "notes": ["A learned potential took the relaxation's first steps, and DFT finished it. No distortion of lower symmetry was looked for, except any that an order of spins or orbitals brings, so the crystal may be unstable against one.", "The hull is built from a list of measured and predicted phases of these elements, in the same method. Most of those were relaxed by a learned potential and then loosely by DFT, which in a few left the potential's cell as it was.", "In our tests the cohesive energies of 22 transition metals missed by 0.4 eV per atom on average, and a compound carries its elements' errors in proportion.", "The states at the Fermi level are averaged over about 0.1 eV.", "A label such as V1 counts that element's sites, in the structure's order.", "The formation energy is relative to bcc V, antiferromagnetic bcc Cr and fcc Al.", "Our list of phases has no other structure of this formula, so none was compared.", "r²SCAN puts the magnetic metals Cr, Fe and Co too low in energy beside many of their compounds, so one that has been made can seem unstable, most of all where that element is among its competing phases. In our tests, the formation energies of CoSb, Co₂P, Zr₂Co, HfCo₂, FeGe, FeSi and Cr₃Si lay about 0.1 to 0.2 eV per atom above measured ones, but those of Pt's alloys with Cr or Fe (CrPt₃, FePt, FePt₃ and Fe₃Pt) lay about as far below.", "r²SCAN can give a metal moments that are too large, or that the real one lacks, and can choose the wrong order.", "r²SCAN's large moments on V made several metals' volumes over 5% too large in our tests."], "values": {"formation_energy_eV_per_atom": -0.178, "energy_above_hull_meV_per_atom": 84, "cohesive_energy_eV_per_atom": 4.29, "band_gap_eV": 0.0, "states_at_fermi_level_per_eV_per_atom": 0.55, "unenhanced_sommerfeld_coefficient_mJ_per_K2_per_mol_of_atoms": 1.31, "density_g_per_cm3": 5.02, "volume_Å3_per_atom": 14.27, "magnetic_order": "antiferromagnetic", "kind_of_order_is_decided_in_this_method": true, "net_moment_μB_per_formula_unit": 0.0, "dimensions_of_bonding": 3, "is_polar": false, "nearest_neighbours_Å": {"Cr–Cr": 2.48, "V–V": 2.61, "Al–Al": 2.62, "Cr–Al": 2.74}, "neighbours": {"V1": "6 V (4 at 2.66 and 2 at 3.32 Å), 6 Al (2 at 2.71, 2 at 2.87 and 2 at 2.97 Å) and 2 Cr at 2.71 Å", "V2": "6 V (4 at 2.61 to 2.66 and 2 at 3.32 to 3.39 Å), 3 Cr (1 at 2.62 and 2 at 2.97 Å) and 5 Al at 2.63 to 2.88 Å", "Cr": "2 Cr at 2.48 Å, 8 V (2 at 2.62, 2 at 2.71 and 4 at 2.97 Å) and 2 Al at 2.74 Å", "Al1": "4 Cr at 2.74 Å and 8 V (4 at 2.74 and 4 at 2.87 Å)", "Al2": "4 Al at 2.62 Å and 8 V (4 at 2.64 and 4 at 2.97 Å)", "Al3": "4 Al (2 at 2.62 and 2 at 2.69 Å) and 8 V (2 at 2.63, 2 at 2.71 and 4 at 2.88 Å)"}, "lowest_mixture_of_other_formulas": [{"formula": "V3Al", "space_group": "Fm-3m", "share_of_atoms": 0.667, "formation_energy_eV_per_atom": -0.278, "structure_is_from": "our own calculations"}, {"formula": "CrAl", "space_group": "Pm-3m", "share_of_atoms": 0.333, "formation_energy_eV_per_atom": -0.232, "structure_is_by_analogy": true}], "energy_above_that_mixture_meV_per_atom": 84}, "structure": {"cell": {"a": 4.099, "b": 10.027, "c": 8.335}, "sites": [["V", "4k", 0, 0, 0.2416], ["V", "8n", 0, 0.331, 0.2576], ["Cr", "4i", 0, 0.1807, 0], ["Al", "2b", 0.5, 0, 0], ["Al", "2c", 0.5, 0, 0.5], ["Al", "4j", 0, 0.1634, 0.5]], "relaxed_in": "r²SCAN", "before_relaxation": {"source": "a calculated one from the Alexandria database", "space_group": "Cmmm", "cell": {"a": 4.167, "b": 9.328, "c": 8.417}, "sites": [["V", "4k", 0, 0, 0.2313], ["V", "8n", 0, 0.3287, 0.2476], ["Cr", "4i", 0, 0.1799, 0], ["Al", "2b", 0.5, 0, 0], ["Al", "2c", 0.5, 0, 0.5], ["Al", "4j", 0, 0.1628, 0.5]]}}, "run_times": {"relaxation_and_ground_state": ["The learned potential PET-OMat, first guess at the structure, which DFT may not use (12 atoms): 13 s on 4 vCPUs (Intel Xeon).", "r²SCAN single point, 7 runs (12 atoms): from 12 s (384 k-points, light settings) to 71 s (240 k-points, spin-polarised, light settings) on 4 vCPUs (Intel Xeon), summing to 4.2 min.", "r²SCAN single point, 83 runs: from 10 s (12 atoms, 240 k-points, spin-polarised, light settings) to 57 s (12 atoms, 320 k-points, spin-polarised, light settings) on 16 vCPUs, summing to 41 min.", "r²SCAN relaxation, 10 runs: from 15 s (12 atoms, 240 k-points, 6 steps) to 2.6 min (12 atoms, 240 k-points, spin-polarised, 7 steps) on 16 vCPUs, summing to 9.1 min.", "r²SCAN single point, 2 runs (12 atoms, spin-polarised, light settings): 41 s (320 k-points) and 2.3 min (240 k-points) on 16 vCPUs (Intel Xeon).", "r²SCAN single point, 2 runs (12 atoms, spin-polarised): 87 s (72 k-points) and 1.8 min (240 k-points, light settings) on 4 vCPUs (Intel Xeon).", "r²SCAN single point with band energies (24 atoms, 288 k-points, bands at 123 k-points, spin-polarised): 80 s on 16 vCPUs (Intel Xeon).", "Together these used 15 vCPU-hours."]}}